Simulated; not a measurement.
{"formula": "BaSrZn3", "space_group": "Cmcm", "property": "orbital make-up of the electronic states", "method": {"name": "r²SCAN+rVV10, with Löwdin's projections of the states", "program": "our DFT code", "known_error": "In our tests on 61 crystals, our DFT code and VASP agreed within 0.05 eV on a centre and 1 point on a share nine times in ten, but another choice of orbitals often changes a share by 10 to 60% of itself, and typically moves a centre by 0.1 eV, or by 0.3 for an early metal's d and 0.7 for a metal's p."}, "notes": ["Our DFT code projects the states on free atoms' orbitals, made orthogonal by Löwdin's method, and our own script averages over energy, so counts and shares are approximate.", "A shell's centre is the mean energy of the middle 80% of its filled states, over all its element's atoms, and its marks are the means around their 10% and 90% points. Its count includes its share of the bonds, so a formally empty shell has one too.", "In our tests against measurement (in arXiv:1505.05245 and arXiv:2007.11150), r²SCAN put the d states of Zn and Cd 1.6 to 3.2 eV too high.", "Energies are from the Fermi level, and states are counted down to −17 eV. A shell may have gaps between its marks, so its centre is a mean and needn't be a level. Weight in a distant band can pull a mark far out, and the centre too.", "Densities of states are of both spins, and are converged to about 5%, except beside narrow peaks and in dips. Those at the Fermi level are averaged over about 0.1 eV, so beside a steep edge they take in its tail.", "The empty d shells of Ba and Sr are projected on for the shares, and not for the counts.", "The d shells of Ba and Sr are wide enough to take in part of the neighbours' states, so their weight at the Fermi level can be too high.", "These states are calculated without spin–orbit coupling, which would split Ba 5p."], "caution": "Some of these results are doubtful; see the notes after them.", "structure": {"cell": {"a": 4.31, "b": 30.02, "c": 4.513}, "sites": [["Ba", "4c", 0, 0.1956, 0.25], ["Sr", "4c", 0, 0.9367, 0.25], ["Zn", "4c", 0, 0.3501, 0.25], ["Zn", "4c", 0, 0.5213, 0.25], ["Zn", "4c", 0, 0.607, 0.25]], "relaxed_in": "r²SCAN+rVV10", "starting_structure": "a calculated one from the Alexandria database"}, "values": {"filled_shells": {"Ba 5p": {"electrons_per_atom": 6.0, "centre_eV": -14.19, "lower_mark_eV": -14.4, "upper_mark_eV": -14.0}, "Zn 3d": {"electrons_per_atom": 10.0, "centre_eV": -7.33, "lower_mark_eV": -7.7, "upper_mark_eV": -7.0}}, "states_at_the_fermi_level_per_eV_per_atom": 0.8, "mean_states_per_eV_per_atom_in_ranges_from_the_fermi_level": {"−1.5 to 0 eV": 0.54, "−0.3 to 0 eV": 0.78, "0 to 0.3 eV": 0.81, "0 to 1.5 eV": 0.81}, "shares_at_the_fermi_level_percent": {"Ba 5d": 33, "Sr 4d": 23, "the rest": 43}, "states_at_the_fermi_level_per_eV_per_atom_of_its_element": {"Ba 5d": 1.31, "Sr 4d": 0.93, "Zn 3d": 0.007}}, "ground_state": {"method": "r²SCAN+rVV10", "program": "our DFT code", "energy_above_hull_meV_per_atom": 22, "magnetic_order": "none"}, "notes_on_the_results": {"notes": ["Within 1.5 eV of the Fermi level the density of states, per eV and atom and averaged over about 0.1 eV, is highest (1.06) at +1.25 eV. Within 1.5 eV of the Fermi level it is lowest (0.29) at the lower end of that range.", "The rest of the states lies in shells that aren't named, such as most elements' outer s, or in no orbital, as between the atoms. At the Fermi level it is so large that the named shells are a poor description. Most metals' empty p shells aren't projected on, so their neighbours' counts and shares take in part of that weight."]}, "run_times": {"this_property": ["Our DFT code, r²SCAN+rVV10 single point with density of states, 2 runs (10 atoms, 8×8×8 k-mesh, 15×15×15 k-mesh for the density of states): 76 to 93 s each on 16 vCPUs (AMD EPYC).", "Of these, the runs added for the analysis of the shells (methods run: r²SCAN+rVV10) used 20 vCPU-minutes.", "Of these, the runs added for the analysis of the Fermi level (methods run: r²SCAN+rVV10) used 25 vCPU-minutes.", "A calculation may also rest on runs that weren't added for it."]}}